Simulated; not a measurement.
{"formula": "CaPd2Zn2", "space_group": "I4/mmm", "property": "Bader charges", "method": {"name": "r²SCAN, with Bader's analysis of the density", "program": "our DFT code", "known_error": "In our tests on over 100 crystals, our DFT code's and VASP's mean charges of an element differed by 0.01 e in the median, and by about 0.3 e at most, in perchlorates, where our DFT code's match a calculation with all the electrons."}, "notes": ["A Bader charge is not an oxidation state: in a salt it's usually smaller, and in an alloy it also counts how the atoms share the space.", "Our own script averages the atoms' charges, and gives any maximum of the density on a bond between two like atoms of a non-metal or metalloid to those atoms.", "Electrons between the atoms, as in an electride, count as an atom's unless the density has a maximum there."], "values": {"mean_charges_e": {"Ca": 1.45, "Pd": -0.68, "Zn": -0.04}, "mean_basin_volumes_Å3": {"Ca": 14.2, "Pd": 21.7, "Zn": 16.9}}, "structure": {"cell": {"a": 4.219, "c": 10.285}, "sites": [["Ca", "2a", 0, 0, 0], ["Pd", "4d", 0, 0.5, 0.25], ["Zn", "4e", 0, 0, 0.3808]], "relaxed_in": "r²SCAN", "starting_structure": "a calculated one from the Alexandria database"}, "ground_state": {"method": "r²SCAN", "program": "our DFT code", "energy_above_hull_meV_per_atom": 62, "magnetic_order": "none"}, "run_times": {"this_property": ["Our DFT code, r²SCAN single point with Bader charges (5 atoms, 972 k-points): 22 s on 4 vCPUs (Intel Xeon)."]}}